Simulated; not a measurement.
{"formula": "HfZrFe", "space_group": "C2/m", "property": "Bader charges", "method": {"name": "r²SCAN, with Bader's analysis of the density", "program": "our DFT code", "known_error": "In our tests on over 100 crystals, our DFT code's and VASP's mean charges of an element differed by 0.01 e in the median, and by about 0.3 e at most, in perchlorates, where our DFT code's match a calculation with all the electrons."}, "notes": ["A Bader charge is not an oxidation state: in a salt it's usually smaller, and in an alloy it also counts how the atoms share the space.", "Our own script averages the atoms' charges, and gives any maximum of the density on a bond between two like atoms of a non-metal or metalloid to those atoms.", "Electrons between the atoms, as in an electride, count as an atom's unless the density has a maximum there.", "The values leave out spin–orbit coupling.", "The remaining notes are on the crystal's structure and ground state.", "r²SCAN puts the magnetic metals Cr, Fe and Co too low in energy beside many of their compounds, so one that has been made can seem unstable, most of all where that element is among its competing phases.", "r²SCAN can give a metal moments that are too large, or that the real one lacks, and can choose the wrong order."], "structure": {"cell": {"a": 11.073, "b": 3.337, "c": 7.346, "beta": 123.96}, "sites": [["Hf", "4i", 0.1622, 0, 0.0695], ["Zr", "4i", 0.4121, 0, 0.6269], ["Fe", "4i", 0.1345, 0, 0.6807]], "relaxed_in": "r²SCAN", "starting_structure": "a calculated one from the Alexandria database"}, "values": {"mean_charges_e": {"Hf": 0.62, "Zr": 1.06, "Fe": -1.67}, "mean_basin_volumes_Å3": {"Hf": 19.4, "Zr": 17.0, "Fe": 19.9}}, "ground_state": {"method": "r²SCAN", "program": "our DFT code", "energy_above_hull_meV_per_atom": 148, "magnetic_order": "antiferromagnetic"}, "run_times": {"this_property": ["Our DFT code, r²SCAN single point with Bader charges (12 atoms, 378 k-points, spin-polarised): 4.1 min on 16 vCPUs (Intel Xeon)."]}}